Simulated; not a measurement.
{"formula": "Pt7Cu2", "space_group": "P-31m", "property": "optical response and colour of a metal", "method": {"name": "r²SCAN", "program": "dft", "known_error": "In our tests on 21 metals, its reflectance near 633 nm missed the measured one by 4 percentage points in the median, but by 19 to 28 in copper, TiN and AuAl₂, and in an earlier test by 38 in VN."}, "notes": ["The spectrum is that of independent particles, without local fields or spin–orbit coupling. The free electrons' damping isn't calculated, but taken as 0.1 eV. The transitions between bands are smeared by 0.1 eV, and their lifetimes, which would smooth peaks and dips, are left out.", "A reflectance is a flat surface's at normal incidence, and the colour is that of its mirror reflection in daylight. They and ε are means over polarisations. The film is free-standing and has that mean ε, and the sunlight is AM1.5G. The sphere is far smaller than the wavelength, and a value for a range is a mean over photon energy.", "r²SCAN puts the filled d bands of Cu too high, so any transitions from them begin too low, in a true metal by some tenths of an eV.", "The lowest plasmon is taken as the first energy at which ε₁ rises through zero with an ε₂ under 2, or under 5 if that zero is sharp."], "structure": {"cell": {"a": 4.737, "c": 6.75}, "sites": [["Pt", "1a", 0, 0, 0], ["Pt", "6k", 0.3351, 0, 0.3236], ["Cu", "2c", "1/3", "2/3", 0]], "relaxed_in": "r²SCAN", "starting_structure": "a calculated one from the Alexandria database"}, "values": {"unscreened_plasma_energy_of_free_electrons_eV": 6.08, "least_unscreened_plasma_energy_over_polarisations_eV": 5.56, "polarisation_of_plasmon_and_onset": "across c", "lowest_plasmon_eV": null, "interband_onset_eV": null, "reflectance_percent": {"450 nm": 67, "550 nm": 72, "633 nm": 74, "650 nm": 75}, "permittivity_at_633_nm": {"ε1": -19, "ε2": 20}, "interband_ε2": {"0.5 eV": 165, "0.75 eV": 69, "1 eV": 45, "1.25 eV": 34, "1.5 eV": 28, "2 eV": 20, "3 eV": 10, "5 eV": 4.8}, "plasmonic_quality_−ε1/ε2_at_633_nm": 0.92, "colour_CIELAB": {"L*": 88, "a*": 1, "b*": 4, "C*": 4}, "sunlight_absorbed_by_an_opaque_piece_percent": 23, "daylight_through_a_10_nm_film_percent": 21, "width_of_hyperbolic_range_eV": 0.0, "absorption_of_a_small_sphere_in_water_um2_per_um3": {"400 to 700 nm": 13, "700 to 1350 nm": 2.4}, "mean_interband_ε2_from_800_to_2500_nm": 56}, "ground_state": {"method": "r²SCAN", "program": "dft", "energy_above_hull_meV_per_atom": 25, "magnetic_order": "none"}, "notes_on_the_results": {"notes": ["The free electrons' plasma energy is 6.08 eV (6.3 across c and 5.6 along c). The plasmon is given for light polarised across c, where the crystal conducts best. That polarisation's ε₁ first rises through zero at 6.02 eV, but with an ε₂ of 3.6 that is too damped to count as a plasmon. With such a loss a zero counts only if its width is under a fifth of its energy, and this one's width is 2.35 eV. That polarisation has no plasmon up to 24 eV.", "For light polarised across c, the ε₂ of the transitions between bands is already over 1 at 0.3 eV, the lowest energy that is looked at, so no onset is given.", "At 633 nm, depending on the polarisation, it reflects 76% across c and 71% along c, a contrast of 6 points by the unrounded values.", "The absorption of a small sphere of it in water has no strong, clear peak between 0.5 and 5 eV, but rises to 103 μm² per μm³ by 5 eV. The sphere's plasmon needs ε₁ near −3.5 and a small ε₂.", "From 5.95 eV to 6.01 eV, ε₁ is negative for one polarisation and positive for another. But to count as hyperbolic it has to be larger in size than ε₂ in both, and no such range is 0.05 eV wide. Within that stretch it comes nearest at 5.98 eV, where ε is −0.12 + 3.6i across c and 0.10 + 3.9i along c."]}, "run_times": {"this_property": ["r²SCAN single point with independent-particle optics (9 atoms, 567 k-points, 163 bands, k·p interpolation between the k-points): 2.2 min on 4 vCPUs (AMD EPYC)."]}}